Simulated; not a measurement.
{"formula": "BaCu2Te2", "space_group": "Pnma", "property": "surface energy and band edges", "of": {"face": "(2 1 0)", "terminations": ["Cu, with Ba at 0.31 Å beneath it as cut", "Cu, with Cu at 0.66 Å beneath it as cut"]}, "method": {"name": "r²SCAN+rVV10 on a slab", "program": "dft"}, "notes": ["The cut parts a slightly buckled plane of atoms, and a face that ends in the whole plane can have very different values.", "The slab's two sides differ, so its energy and stress are their means, and any pair of numbers is in the order of the terminations.", "The slab is bare and stoichiometric. A learned potential (PET-OMat) chose its cut.", "The values leave out spin–orbit coupling.", "The remaining notes are on the crystal's structure and ground state.", "r²SCAN+rVV10 puts Cu's and Ag's filled d levels too high, so such a compound's gap is typically 0.6 to 1.1 eV too narrow, and can close.", "With spin–orbit coupling a gap in r²SCAN+rVV10 is usually too narrow, so it needn't be nearer the real one than the gap without."], "caution": "Some of these results are doubtful; see the notes after them.", "values": {"mean_surface_energy_J_per_m2": null, "ionisation_energy_eV": null, "electron_affinity_eV": null}, "structure": {"cell": {"a": 10.025, "b": 4.42, "c": 11.434}, "sites": [["Ba", "4c", 0.242, 0.25, 0.1772], ["Cu", "4c", 0.0542, 0.25, 0.887], ["Cu", "4c", 0.0749, 0.25, 0.4558], ["Te", "4c", 0.3401, 0.25, 0.4613], ["Te", "4c", 0.4765, 0.25, 0.8307]], "relaxed_in": "r²SCAN+rVV10", "starting_structure": "a calculated one from the Materials Project", "slab": {"atoms": 120, "thickness_A": 19.9, "surface_cell": {"a": 11.43, "b": 13.37, "gamma": 90.0}}}, "ground_state": {"method": "r²SCAN+rVV10", "program": "dft", "energy_above_hull_meV_per_atom": 16, "magnetic_order": "none"}, "notes_on_the_results": {"notes": ["Those differ slightly, which adds to the error of any difference between the runs, and can by itself fail a check.", "As cut, the slab has an electric field inside, from a polar cut or from charge that passes between its sides, and it wasn't relaxed. Another termination of this face needn't have one. Such a field tilts a slab's levels, and makes its energy depend on its thickness. So its figures are unreliable, and none is given as a value.", "The cut breaks 7.9 Ba–Te (3.41 to 3.59 Å) and 7.9 Cu–Te (2.59 to 2.68 Å) bonds per nm², besides 1.3 Cu–Cu (2.86 Å) contacts, for the two new faces together.", "The remaining notes are on the crystal's structure and ground state.", "Learned potentials relaxed some other structures of this formula and put them higher, and DFT didn't calculate them, so one may still be lower.", "The ground state's band edges weren't searched for again with spin–orbit coupling, so its gap with that may be too wide."], "on_the_method": {"known_error": "None applies, since it gives no value."}}, "run_times": {"this_property": ["The learned potential PET-OMat, first guess at the structure, which DFT may not use (20 atoms): 14 s on 4 vCPUs (AMD EPYC).", "The learned potential PET-OMat, screening and relaxations of candidate slabs, 3 runs (at most 128 atoms): from 37 s (1 face) to 9.8 min (13 faces) on 16 vCPUs (AMD EPYC), summing to 12 min.", "r²SCAN+rVV10 single point, 12 runs: from 11 s (20 atoms, 63 k-points) to 8.0 min (120 atoms, 25 k-points, cell with vacuum) on 16 vCPUs (AMD EPYC), summing to 20 min.", "r²SCAN+rVV10 single point, 5 runs (20 atoms): from 19 s (99 k-points) to 90 s (500 k-points) on 4 vCPUs (AMD EPYC), summing to 3.4 min.", "r²SCAN+rVV10 relaxation in a fixed cell, 8 runs (cell with vacuum): from 20 s (20 atoms, 15 k-points, 5 steps) to 3.1 min (120 atoms, 4 k-points, 5 steps) on 16 vCPUs (AMD EPYC), summing to 10 min.", "r²SCAN+rVV10 single point with band energies, 5 runs: from 11 s (20 atoms, 63 k-points, bands at 1 k-point) to 6.9 min (120 atoms, 9 k-points, bands at 12 k-points, cell with vacuum) on 16 vCPUs (AMD EPYC), summing to 12 min.", "r²SCAN+rVV10 single point with band energies (20 atoms, 32 k-points, bands at 1 k-point): 30 s on 4 vCPUs (AMD EPYC).", "HSE06 single point with band energies (20 atoms, 32 k-points, bands at 1 k-point): 32 s on 32 vCPUs (AMD EPYC).", "HSE06 single point (20 atoms, 32 k-points): 93 s on 32 vCPUs (AMD EPYC).", "HSE06 single point, 3 runs (8 k-points, cell with vacuum): from 58 s (20 atoms) to 3.6 min (40 atoms) on 16 vCPUs (AMD EPYC), summing to 5.6 min.", "Together these used 17 vCPU-hours.", "These runs were for 5 cuts of its faces together."]}}